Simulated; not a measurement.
{"formula": "Ba2YNbO6", "space_group": "Pn-3", "property": "spin–orbit splittings at the band edges", "method": {"name": "r²SCAN with spin–orbit coupling", "program": "dft", "known_error": "In our tests on 11 semiconductors with no atom heavier than tellurium, r²SCAN's split-off energies were typically 5% under the measured ones (in Carrier and Wei, arXiv:cond-mat/0403409), while its gaps are usually too narrow, and its spin splittings have had only one test against measurement (Sakano et al., arXiv:1205.3005)."}, "notes": ["The bands, and so the gap, were made self-consistent with spin–orbit coupling, with no atom moved.", "The crystal has an inversion, which with time reversal keeps every level twofold, so no band's spins are split.", "The remaining notes are on the crystal's structure and ground state.", "In a wide-gap oxide of Ti, V, Nb, Ta, Mo or W, the gap in r²SCAN is typically 0 to 15% below the measured edge of absorption, by our tests."], "structure": {"origin_choice": 2, "cell": {"a": 8.46}, "sites": [["Ba", "2a", 0.25, 0.25, 0.25], ["Ba", "6d", 0.25, 0.75, 0.75], ["Y", "4b", 0, 0, 0], ["Nb", "4c", 0.5, 0.5, 0.5], ["O", "24h", 0.0038, 0.5039, 0.7642]], "relaxed_in": "r²SCAN", "starting_structure": "a calculated one from the Materials Project"}, "values": {"r²SCAN_gap_without_the_coupling_eV": 3.54, "r²SCAN_gap_with_the_coupling_eV": 3.51, "valence_top_at": "Γ", "conduction_bottom_at": "Γ", "valence_spin_splitting_meV": 0, "valence_spin_splitting_coefficient_α_eV_Å": 0, "conduction_spin_splitting_meV": 0, "conduction_spin_splitting_coefficient_α_eV_Å": 0}, "measured": ["Measured on Ba2YNbO6 (Fm-3m): band gap 3.8 eV (powder, diffuse reflectance)."], "ground_state": {"method": "r²SCAN", "program": "dft", "energy_above_hull_meV_per_atom": 0, "magnetic_order": "none"}, "notes_on_the_results": {"notes": ["Without the coupling, the valence edge at Γ is a threefold level. With it, the second pair of levels there lies under 1 meV lower than the first, and the third 17 meV lower. The closest fit to one threefold level has a split-off energy of 17 meV. That doesn't count as a value, since without the coupling another level lies only 50 meV beyond it, and may be among those pairs.", "Without the coupling, the conduction edge at Γ is a threefold level. With it, the second pair of levels there lies under 1 meV higher than the first, and the third 36 meV higher. The closest fit to one threefold level has a split-off energy of 36 meV, with the reverse of the coupling's sign in p orbitals. That doesn't count as a value, since without the coupling another level lies only 15 meV beyond it, and may be among those pairs.", "The remaining notes are on the crystal's structure and ground state.", "The crystal's structure is within 0.1 Å of space group Fm-3m."]}, "run_times": {"this_property": ["r²SCAN+SOC single point with band energies (40 atoms, 3×3×3 k-mesh, with a search for the band edges over many further k-points): 46 s on 16 vCPUs (Intel Xeon)."]}}